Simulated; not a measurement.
{"formula": "LaNi", "space_group": "Cmcm", "property": "relaxed structure and ground state", "method": {"name": "rVV10", "program": "VASP 6.6.1", "in_general": "The crystal is relaxed with density functional theory in VASP, a plane-wave PAW code, using rVV10, a nonlocal van der Waals functional, with spin. DFT starts from a learned potential's guess (PET-MAD or PET-OMat) where that lies near the starting structure, and from the starting structure too where the guess goes far. A few collinear magnetic orders are tried wherever a moment survives, and the relaxation keeps the starting symmetry unless such an order lowers it. All this is at 0 K, for perfectly ordered crystals, without zero-point energy, spin–orbit coupling or a Hubbard U. VASP gives the energies, forces and stresses, and our own optimiser moves the atoms and the cell, with the stress corrected for the finite cutoff."}, "structure": {"cell": {"a": 3.89, "b": 10.894, "c": 4.431}, "sites": [["La", "4c", 0, 0.1347, 0.25], ["Ni", "4c", 0, 0.4219, 0.25]], "relaxed_in": "rVV10", "starting_structure": "a calculated one from the Materials Project", "before_relaxation": {"space_group": "Cmcm", "cell": {"a": 3.81, "b": 10.904, "c": 4.363}, "sites": [["La", "4c", 0, 0.1335, 0.25], ["Ni", "4c", 0, 0.4272, 0.25]]}}, "values": {"volume_Å3_per_atom": 23.47, "density_g_per_cm3": 6.99, "formation_energy_eV_per_atom": -0.343, "band_gap_eV": 0.0, "magnetic_order": "none"}, "notes_on_the_results": {"notes": ["Relaxed LaNi: space group Cmcm, 4 atoms in the primitive cell, 23.47 Å³ per atom, 6.99 g/cm³", "Neighbours: La has 7 Ni (4 at 3.01, 2 at 3.03 and 1 at 3.13 Å) and 8 La (2 at 3.68, 4 at 3.87 and 2 at 3.89 Å). Ni has 2 Ni at 2.79 Å and 7 La (4 at 3.01, 2 at 3.03 and 1 at 3.13 Å).", "Formation energy: −0.343 eV per atom, from double hcp La (space group P6_3/mmc) and ferromagnetic fcc Ni (space group Fm-3m).", "Magnetism: no moments. No lower state came from starting with parallel or opposed spins.", "Band gap (rVV10): none, so it is a metal. The density of states at the Fermi level, averaged over about 0.1 eV, is 0.82 per eV per atom."]}, "run_times": {"this_calculation": ["VASP, rVV10 single point, 10 runs (light settings): from 41 s (4 atoms, 240 k-points) to 4.7 min (8 atoms, 120 k-points, spin-polarised) on 16 vCPUs, summing to 24 min.", "The learned potential PET-OMat, finite-difference Hessian to precondition DFT's relaxation, 2 runs (4 atoms): 11 s each on 4 vCPUs (AMD EPYC).", "VASP, rVV10 relaxation, 2 runs (4 atoms, 6 steps): 4.8 min (200 k-points) and 13 min (1,200 k-points) on 16 vCPUs (AMD EPYC).", "VASP, rVV10 single point with band energies (4 atoms, 480 k-points, bands at 238 k-points): 2.8 min on 16 vCPUs (Intel Xeon).", "Together these used 12 vCPU-hours."]}}